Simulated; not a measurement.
{"formula": "C7H3ClN4", "space_group": "P2_1/c", "property": "spin–orbit splittings at the band edges", "method": {"name": "r²SCAN with spin–orbit coupling", "program": "dft", "known_error": "In our tests on 11 semiconductors with no atom heavier than tellurium, r²SCAN's split-off energies were typically 5% under the measured ones (in Carrier and Wei, arXiv:cond-mat/0403409), while its gaps are usually too narrow, and its spin splittings have had only one test against measurement (Sakano et al., arXiv:1205.3005)."}, "notes": ["The bands, and so the gap, were made self-consistent with spin–orbit coupling, with no atom moved.", "The crystal has an inversion, which with time reversal keeps every level twofold, so no band's spins are split.", "Coordinates of k are in the reciprocal axes of the conventional cell.", "The remaining notes are on the crystal's structure and ground state.", "In a crystal of molecules, the gap in r²SCAN+rVV10 was typically 35 to 45% narrower than by G₀W₀ in our tests."], "values": {"r²SCAN_gap_without_the_coupling_eV": 2.06, "r²SCAN_gap_with_the_coupling_eV": 2.06, "valence_top_at": "zone-boundary point k = (0.5, 0, 0)", "conduction_bottom_at": "near k = (0.29, 0, −0.71)", "valence_spin_splitting_meV": 0, "valence_spin_splitting_coefficient_α_eV_Å": 0, "conduction_spin_splitting_meV": 0, "conduction_spin_splitting_coefficient_α_eV_Å": 0}, "structure": {"cell": {"a": 5.707, "b": 7.856, "c": 16.675, "beta": 106.06}, "sites": [["C", "4e", 0.0489, 0.224, 0.4868], ["C", "4e", 0.0576, 0.7242, 0.3761], ["C", "4e", 0.087, 0.2078, 0.5741], ["C", "4e", 0.1264, 0.6748, 0.5689], ["C", "4e", 0.1912, 0.169, 0.745], ["C", "4e", 0.2078, 0.1405, 0.4491], ["C", "4e", 0.337, 0.0949, 0.7022], ["H", "4e", 0.2312, 0.1572, 0.8118], ["H", "4e", 0.3991, 0.0577, 0.5903], ["H", "4e", 0.4983, 0.0212, 0.7309], ["N", "4e", 0.0081, 0.742, 0.2958], ["N", "4e", 0.2561, 0.5958, 0.6218], ["N", "4e", 0.2804, 0.1154, 0.6189], ["N", "4e", 0.3375, 0.0687, 0.418], ["Cl", "4e", 0.3201, 0.614, 0.4242]], "relaxed_in": "r²SCAN+rVV10", "starting_structure": "a measured one from the Crystallography Open Database"}, "ground_state": {"method": "r²SCAN+rVV10", "program": "dft", "energy_above_hull_meV_per_atom": 394, "magnetic_order": "none"}, "notes_on_the_results": {"notes": ["Without the coupling, neither edge is a threefold level that lies clear of the other bands, so no split-off energy is given.", "The remaining notes are on the crystal's structure and ground state.", "Its volume ends 5% smaller than in the measured structure from which it began. The calculation leaves out thermal and zero-point expansion."]}, "run_times": {"this_property": ["r²SCAN single point, 2 runs (60 atoms): 10 s (12 k-points) and 12 s (60 k-points) on 16 vCPUs.", "r²SCAN single point with band energies, 4 runs (60 atoms, 12 k-points): from 8 s (bands at 17 k-points) to 28 s (bands at 57 k-points) on 16 vCPUs, summing to 69 s.", "r²SCAN+SOC single point with band energies (60 atoms, 12 k-points, with a search for the band edges over many further k-points): 32 s on 16 vCPUs (Intel Xeon).", "Together these used 33 vCPU-minutes."]}}